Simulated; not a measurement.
{"material": "AlN with Zn on 12.5% of the cation sites and Si on 12.5% of the cation sites, stress-free", "wanted": "its permittivity, stiffness and piezoelectric constants", "series": ["AlN with 6 X on cation sites and 6 Si on cation sites, in a cell of 48 formula units, stress-free: the element X changes", "AlN with 6 Zn on cation sites and 6 X on cation sites, in a cell of 48 formula units, stress-free: the element X changes", "AlN with n Zn on cation sites and n Si on cation sites, in a cell of 48 formula units, stress-free: the number n changes"], "method": "Plane-wave PAW DFT in our DFT code, at 0 K, in a neutral periodic cell of 48 formula units, Al36Zn6Si6N48, with a smooth cutoff centred at 570 eV (510 in HSE06). Structures were searched with the learned potential PET-MAD, and relaxed on the forces of r²SCAN+rVV10. The cations are in one fixed quasi-random arrangement. The cell's a and c are relaxed, and it keeps its hexagonal shape. Values in r²SCAN, PBEsol, LDA and HSE06 are each relaxed again in that functional, on its own lattice. Gaps are between the last filled and the first empty level on four k-points that include Γ, after a search for lower electronic states. Optical permittivities and Born charges are by perturbation theory, on k-points that our DFT code refines. The ions' harmonic response, the stiffness and the Berry phases are by finite differences on the k-point (¼, ¼, ¼), and in HSE06 on those four points.", "definitions": "Permittivities are relative and at fixed strain, stiffnesses are at fixed field, and piezoelectric constants are the proper ones. All are those of one domain, with no part from moving walls, hopping defects or a change of phase. Axis 3 is c, from a cation to the anion that it bonds along c, and the tensors are averaged about it. d33f = e33/C33 and e31f = e31 − e33·C13/C33 are a clamped film's, kt² = e33²/(e33² + ε₀·ε33·C33), and the sound speed is the longitudinal one at open circuit. The effective polar frequency is that at which one vibration with all the Born charges' strength would give the ions' part of the permittivity. The shifts are means along axis 3, for a field or a strain along it, and linearity is tested only there. Coordinations are Hoppe's effective ones.", "known_errors": ["Mean errors of r²SCAN+rVV10 against measurements at room temperature, with marks that were set beforehand: undoped wurtzites' stiffness, 5% on 15 values (mark 10%); undoped wurtzites' piezoelectric constants, 17% on 6 values (mark 20%); undoped wurtzites' static permittivity, 8% on 5 values (mark 15%); AlScN's stiffness, 5% on 14 values (mark 10%) and 8% on 6 changes with doping (mark 50%); AlScN's piezoelectric constants e, 10% on 11 values (mark 20%) and 22% on 2 changes with doping (mark 50%); AlScN's piezoelectric constants d, 13% on 7 values (mark 30%); d33 in wurtzite alloys other than AlScN, 57% on 4 values (mark 30%), which misses; their gain in d33, 37% on 6 changes with doping (mark 50%); AlN alloys' coupling, 36% on 7 values (mark 30%) and 65% on 2 changes with doping (mark 50%), which misses; AlN alloys' sound speed, 6% on 5 values (mark 7%) and 20% on 3 changes with doping (mark 50%); AlN alloys' static permittivity, 19% on 8 values (mark 20%); wurtzites' optical permittivity, 12% on 11 values (mark 10%) and 37% on 5 changes with doping (mark 50%), which misses.", "For AlN and its alloys alone, the sizes were off by these amounts: static permittivity −35 to +15% (9 values); constants e −13 to +24% (14 values); constants d −22 to +28% (9 values); coupling −4 to +94% (7 values); stiffness −16 to +14% (19 values); optical permittivity −6 to −3% (3 values).", "Most alloys' measured values are films' or resonators', and laboratories differ by up to about half, so that error may not all be the method's. Strained films, GaN's piezoelectric constants and hosts other than AlN, GaN and ZnO weren't checked against measurements.", "Against denser k-meshes, in three alloys, the semilocal permittivities, stiffnesses and e33 moved by 0.2% at most, and the shears' e by under 2%.", "In 8 polar cells VASP, along our DFT code's patterns of shifts, differed on average by 12.6% in the ions' part of ε33, 1.2% in e33 and 0.3% in C33.", "In 12 nitride alloys, the standard deviation between two or three quasi-random arrangements was 0 to 8% in e33, 1 to 12% in d33f and 0 to 5% in ε33."], "phases": {"wurtzite": {"static_permittivity_33": {"r²SCAN+rVV10": 9.66, "r²SCAN": 9.71, "PBEsol": 10.36, "LDA": 10.06, "HSE06": 9.63}, "static_permittivity_11": {"r²SCAN+rVV10": 8.38, "r²SCAN": 8.41, "PBEsol": 8.94, "LDA": 8.7, "HSE06": 8.32}, "optical_permittivity_33": {"r²SCAN+rVV10": 4.61, "r²SCAN": 4.59, "PBEsol": 5.04, "LDA": 4.93, "HSE06": 4.49}, "optical_permittivity_11": {"r²SCAN+rVV10": 4.41, "r²SCAN": 4.39, "PBEsol": 4.8, "LDA": 4.7, "HSE06": 4.3}, "e33_C_per_m2": {"r²SCAN+rVV10": 1.27, "r²SCAN": 1.22, "PBEsol": 1.35, "LDA": 1.41, "HSE06": 1.29}, "e31_C_per_m2": {"r²SCAN+rVV10": -0.55, "r²SCAN": -0.53, "PBEsol": -0.59, "LDA": -0.62, "HSE06": -0.55}, "e15_C_per_m2": {"r²SCAN+rVV10": -0.32, "r²SCAN": -0.3, "PBEsol": -0.35, "LDA": -0.37, "HSE06": -0.32}, "d33_pm_per_V": {"r²SCAN+rVV10": 4.4, "r²SCAN": 4.2, "PBEsol": 5.2, "LDA": 5.1, "HSE06": 4.5}, "d31_pm_per_V": {"r²SCAN+rVV10": -1.9, "r²SCAN": -1.9, "PBEsol": -2.3, "LDA": -2.3, "HSE06": -2.0}, "d15_pm_per_V": {"r²SCAN+rVV10": -2.9, "r²SCAN": -2.7, "PBEsol": -3.4, "LDA": -3.5, "HSE06": -2.9}, "d33f_pm_per_V": {"r²SCAN+rVV10": 3.32, "r²SCAN": 3.2, "PBEsol": 3.78, "LDA": 3.76, "HSE06": 3.41}, "e31f_C_per_m2": {"r²SCAN+rVV10": -0.91, "r²SCAN": -0.86, "PBEsol": -0.99, "LDA": -1.04, "HSE06": -0.92}, "thickness_coupling_kt2_percent": {"r²SCAN+rVV10": 4.7, "r²SCAN": 4.3, "PBEsol": 5.3, "LDA": 5.6, "HSE06": 4.9}, "C33_GPa": {"r²SCAN+rVV10": 383, "r²SCAN": 381, "PBEsol": 356, "LDA": 375, "HSE06": 378}, "C11_GPa": {"r²SCAN+rVV10": 389, "r²SCAN": 388, "PBEsol": 362, "LDA": 381, "HSE06": 388}, "C12_GPa": {"r²SCAN+rVV10": 138, "r²SCAN": 135, "PBEsol": 134, "LDA": 142, "HSE06": 137}, "C13_GPa": {"r²SCAN+rVV10": 107, "r²SCAN": 104, "PBEsol": 106, "LDA": 113, "HSE06": 108}, "C44_GPa": {"r²SCAN+rVV10": 112, "r²SCAN": 113, "PBEsol": 102, "LDA": 106, "HSE06": 113}, "sound_speed_along_c_km_per_s": {"r²SCAN+rVV10": 10.47, "r²SCAN": 10.44, "PBEsol": 10.15, "LDA": 10.31, "HSE06": 10.41}, "gap_eV": {"r²SCAN+rVV10": 3.22, "r²SCAN": 3.23, "PBEsol": 2.62, "LDA": 2.84, "HSE06": 4.09}, "lattice_constants_A": {"r²SCAN+rVV10": [3.1, 4.994], "r²SCAN": [3.104, 5.001], "PBEsol": [3.108, 5.004], "LDA": [3.082, 4.964], "HSE06": [3.103, 4.991]}, "what_explains_them_in_r²SCAN+rVV10": {"c_over_a": 1.611, "mean_u": 0.3801, "least_and_most_buckling_of_a_column_A": [0.49, 0.69], "volume_per_cation_site_A3": 20.78, "density_g_per_cm3": 3.669, "by_element": {"Al": {"coordination": 3.9, "bond_A": 1.882, "bader_charge_e": 2.5, "born_charge_11_33_e": [2.58, 2.72], "shift_against_N_pm_per_MV_per_cm": 0.22, "shift_against_N_pm_per_percent_of_strain": 0.89}, "Si": {"coordination": 3.9, "bond_A": 1.773, "bader_charge_e": 3.15, "born_charge_11_33_e": [3.11, 3.24], "shift_against_N_pm_per_MV_per_cm": 0.17, "shift_against_N_pm_per_percent_of_strain": 0.64}, "Zn": {"coordination": 3.9, "bond_A": 2.008, "bader_charge_e": 1.11, "born_charge_11_33_e": [1.76, 1.92], "shift_against_N_pm_per_MV_per_cm": 0.25, "shift_against_N_pm_per_percent_of_strain": 1.01}, "N": {"coordination": 3.8, "bond_A": 1.872, "bader_charge_e": -2.41, "born_charge_11_33_e": [-2.54, -2.68]}}, "largest_shear_stress_that_the_held_shape_leaves_GPa": 0.5, "effective_polar_frequency_11_33_per_cm": [645, 603], "ions'_part_of_the_permittivity_33": {"linear": 5.05, "between fields of ±1 MV/cm": 5.05}, "with_the_ions_clamped": {"e33_C_per_m2": -0.52, "C33_GPa": 486}, "ions'_part_of_e33_C_per_m2": {"linear": 1.79, "between strains of ±0.5%": 1.79}}}}, "changes": {"from": "AlN, stress-free", "the wurtzite phase's static permittivity along c": {"r²SCAN+rVV10": 0.51, "r²SCAN": 0.54, "PBEsol": 0.57, "LDA": 0.53, "HSE06": 0.48, "methods_agree_on_the_sign": "yes"}, "the wurtzite phase's e33, in C/m²": {"r²SCAN+rVV10": -0.24, "r²SCAN": -0.24, "PBEsol": -0.24, "LDA": -0.23, "HSE06": -0.24, "methods_agree_on_the_sign": "yes"}, "the wurtzite phase's d33 with its plane clamped, in pm/V": {"r²SCAN+rVV10": -0.6, "r²SCAN": -0.61, "PBEsol": -0.7, "LDA": -0.67, "HSE06": -0.61, "methods_agree_on_the_sign": "yes"}, "the wurtzite phase's thickness coupling kt², in %": {"r²SCAN+rVV10": -2.1, "r²SCAN": -2.1, "PBEsol": -2.3, "LDA": -2.3, "HSE06": -2.2, "methods_agree_on_the_sign": "yes"}, "the wurtzite phase's C33, in GPa": {"r²SCAN+rVV10": -1, "r²SCAN": -3, "PBEsol": 2, "LDA": 4, "HSE06": -3, "methods_agree_on_the_sign": "no"}}, "r²SCAN+rVV10_structure_of_the_wurtzite_phase": {"cell_A": [[9.3, 0.0, 0.0], [0.0, 10.739, 0.0], [0.0, 0.0, 9.988]], "fractional_positions": {"Al": "0.9996 0.9962 0.9991; 0.1692 0.2504 0.9981; 0.0014 0.1664 0.2501; 0.1648 0.4142 0.2512; 0.0024 0.9990 0.5019; 0.1692 0.2479 0.5026; 0.0010 0.1665 0.7490; 0.1671 0.4161 0.7451; 0.0012 0.4983 0.9974; 0.9963 0.6651 0.2516; 0.1684 0.9203 0.2516; 0.0008 0.5018 0.5032; 0.1616 0.7517 0.5016; 0.0003 0.6680 0.7491; 0.1669 0.9138 0.7509; 0.3325 0.1651 0.2470; 0.4984 0.4175 0.2478; 0.4968 0.2487 0.5021; 0.3303 0.4997 0.9991; 0.4996 0.7476 0.9952; 0.5010 0.9217 0.2537; 0.5020 0.7520 0.5001; 0.5005 0.9149 0.7508; 0.8333 0.2517 0.9967; 0.6657 0.1671 0.2509; 0.6644 0.0008 0.5012; 0.8329 0.2463 0.5023; 0.6623 0.1684 0.7494; 0.8332 0.4161 0.7481; 0.6698 0.4985 0.9968; 0.8303 0.7527 0.9968; 0.8307 0.9205 0.2546; 0.6650 0.5000 0.5010; 0.8347 0.7528 0.5026; 0.6679 0.6665 0.7481; 0.8334 0.9186 0.7503", "Si": "0.1689 0.7482 0.9990; 0.4999 0.2542 0.0020; 0.3342 0.6620 0.2494; 0.3311 0.4979 0.4988; 0.8356 0.4162 0.2530; 0.6686 0.6652 0.2538", "Zn": "0.3394 0.9992 0.9967; 0.3325 0.0012 0.5048; 0.3355 0.1652 0.7513; 0.5002 0.4167 0.7483; 0.3339 0.6699 0.7463; 0.6651 0.0013 0.9995", "N": "0.9982 0.9990 0.1894; 0.1643 0.2527 0.1889; 0.9999 0.1677 0.4381; 0.1724 0.4235 0.4390; 0.0007 0.0012 0.6912; 0.1556 0.2553 0.6869; 0.0006 0.1655 0.9423; 0.1666 0.4187 0.9391; 0.9903 0.4954 0.1933; 0.1757 0.7412 0.1857; 0.9973 0.6644 0.4370; 0.1552 0.9086 0.4336; 0.9986 0.5014 0.6909; 0.1552 0.7520 0.6849; 0.0086 0.6683 0.9498; 0.1574 0.8990 0.9450; 0.3342 0.9978 0.2001; 0.5030 0.2543 0.1835; 0.3330 0.1796 0.4314; 0.4909 0.4254 0.4369; 0.3320 0.9886 0.7015; 0.5086 0.2484 0.6817; 0.3442 0.1833 0.9562; 0.4996 0.4151 0.9610; 0.3300 0.5073 0.1934; 0.5013 0.7332 0.1966; 0.3315 0.6576 0.4287; 0.5099 0.9095 0.4363; 0.3238 0.4978 0.6687; 0.5120 0.7501 0.6824; 0.3238 0.6675 0.9543; 0.5041 0.9031 0.9357; 0.6678 0.0025 0.2011; 0.8325 0.2628 0.1921; 0.6662 0.1705 0.4375; 0.8340 0.4162 0.4295; 0.6686 0.0019 0.6907; 0.8334 0.2504 0.6908; 0.6576 0.1859 0.9422; 0.8358 0.4188 0.9398; 0.6780 0.5041 0.1980; 0.8216 0.7452 0.1929; 0.6688 0.6644 0.4281; 0.8338 0.9170 0.4427; 0.6789 0.5056 0.6836; 0.8342 0.7501 0.6910; 0.6674 0.6620 0.9412; 0.8421 0.9120 0.9371"}}, "run_times": ["one phase's search with PET-MAD, and its r²SCAN+rVV10 relaxations in our DFT code (96 atoms): 173 s on 4 vCPUs (AMD EPYC).", "one phase's search with PET-MAD, and its r²SCAN+rVV10 relaxations in our DFT code (96 atoms): 144 s on 8 vCPUs (AMD EPYC).", "r²SCAN+rVV10 relaxations and responses to fields and strains, for 1 phase, in our DFT code (96 atoms): 831 s on 8 vCPUs (AMD EPYC).", "the phases relaxed again in r²SCAN, in our DFT code, with steps from PET-MAD (96 atoms): 47 s on 4 vCPUs (AMD EPYC).", "r²SCAN relaxations and responses to fields and strains, for 1 phase, in our DFT code (96 atoms): 494 s on 8 vCPUs (AMD EPYC).", "the phases relaxed again in PBEsol, in our DFT code, with steps from PET-MAD (96 atoms): 28 s on 4 vCPUs (AMD EPYC).", "PBEsol relaxations and responses to fields and strains, for 1 phase, in our DFT code (96 atoms): 616 s on 8 vCPUs (AMD EPYC).", "the phases relaxed again in LDA, in our DFT code, with steps from PET-MAD (96 atoms): 49 s on 4 vCPUs (AMD EPYC).", "LDA relaxations and responses to fields and strains, for 1 phase, in our DFT code (96 atoms): 355 s on 8 vCPUs (AMD EPYC).", "HSE06 relaxations and responses to fields and strains, for 1 phase, in our DFT code (96 atoms): 111 s on one H200."]}